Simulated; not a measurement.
{"material": "amorphous SiO₂/largely crystalline HfO₂ with an oxide layer of 50% Gd and 50% Ge", "family": "dipole layers between amorphous silica and largely crystalline hafnia", "design": {"dopant": "Ge", "codopant": "Gd", "share": 50}, "added_cations_1e14_per_cm2": {"Gd": 3.63, "Ge": 3.63}, "method": "Learned potentials made this structure. NEP89 quenched the two films, and PET-MAD relaxed them, and then, with every mass set to 25 u, melted the middle of the stack at 5000 K, held it at 3200 K for 4.5 ps, cooled it to 1400 K in 9 ps and then to 100 K, and relaxed it. r²SCAN in VASP at 420 eV (PAW, Γ point, dipole correction) then relaxed it for up to 12 steps, towards 0.12 eV/Å. Atoms tagged 0 stayed where the potentials put them, and those tagged 2 moved as one body. A threshold shift is the vacuum step of a blank, which is the same stack with a layer of HfO₂, less this stack's. The learned potential is poor for open 4f shells, so it melted Y in place of Gd, and only the DFT relaxation tells the two apart. There Gd is trivalent, with its 4f electrons held in the core, so their levels are left out of the gap. Our DFT code has no PAW file of Eu, Gd or Yb with 4f in the core, so VASP calculated these cells. The undoped ones are our DFT code's.", "check_against_measurements": "This method missed its check: for six elements, differences between mean shifts were 0.32 V off, where 0.25 was allowed and predicting no change gives 0.44. That supports a large change's direction, and not its size. The other quantities are unchecked. Measured with Gd alone, in other stacks: about −0.35 V from a cap of unknown dose, though +0.11 V without the gate's silicon overlayer (Caraveo-Frescas et al., Applied Physics Letters, 2012). No measured shift was compared for Ge.", "limits": "There is no silicon channel, gate metal or fixed charge, and the layer was put at the interface by hand. The potentials have no explicit long-range electrostatics. PET-MAD's energies favour large dipoles more than r²SCAN's do, so it probably exaggerates differences between layers. The slab's free faces can set its gap. The melt's height is fixed by an assumed volume for each oxide, which the added thickness mostly repeats.", "note": "This is one small glass. Its step scatters from glass to glass by 0.6 to 1.2 V, depending on the layer, so only the mean of many is a prediction. A state's shares are of its weight inside VASP's PAW spheres, and another division would give other shares.", "zero_of_the_shifts": "The blank only adds HfO₂ to HfO₂, which should shift nothing, yet its vacuum step lies 0.26 ± 0.05 V from that of the stack with no layer, for an unknown cause. So the zero of these shifts is unsure by about that much, and those from the blank were mostly more negative than the measured ones.", "threshold_shift_of_all_cells_V": {"mean": -0.28, "standard_error": 0.069, "cells": 125, "mean_from_the_stack_with_no_layer": -0.024}, "r2SCAN": {"vacuum_step_hafnia_less_silica_eV": -2.361, "slab_gap_eV": 3.546, "highest_filled_state_shares": {"O": 0.96, "Si": 0.01, "Hf": 0.01, "Ge": 0.0, "Gd": 0.02}, "lowest_empty_state_shares": {"O": 0.33, "Si": 0.0, "Hf": 0.36, "Ge": 0.29, "Gd": 0.02}, "threshold_shift_V": 1.385, "largest_force_left_eV_per_angstrom": 0.323, "dopants": {"Gd": {"effective_coordination_number": 5.28, "oxygen_bond_angstrom": 2.285, "share_of_its_oxygens_on_Si": 0.35, "share_of_its_oxygens_on_Hf": 0.65}, "Ge": {"effective_coordination_number": 4.27, "oxygen_bond_angstrom": 1.803, "share_of_its_oxygens_on_Si": 0.06, "share_of_its_oxygens_on_Hf": 0.76}}, "Si_O_Si_bridges": 45, "oxygens_on_one_Si": 7, "O_O_bonds": 0}, "structure_from_the_learned_potentials": {"cell_angstrom": [10.5, 10.5, 29.0], "elements": "O O O O O O Si O Si Si Si O O O O O Si Si Si O O O O O O Si Si Si O O O Si O O O O Si O O O O Si O O O O Si Si O O Si Si O O Si O O O O O Si Si Si Si O O O Si O O O Si O O Hf O O Hf O Hf O O O Hf O Hf O O O O Hf O Hf Hf Hf Hf O O O O O O Hf O O O Hf O Hf O O O O Hf O O Hf Hf O O O Hf O O Hf O Hf O O O Hf Hf O O O Hf Hf O O O O Hf O O O Ge O O O Gd Ge O O Gd O Ge O O O Gd Gd O Ge O O O", "tags": "1011100110110100010100100110001000010111100100001000111100111110010101012111221222212211122121112112112221111211222212122112211221112212211122211111111111111111111111", "positions_angstrom": [[7.85, 2.484, 9.913], [5.072, 6.774, 6.393], [3.012, 6.129, 10.937], [10.308, 2.262, 14.21], [1.866, 8.341, 11.622], [7.881, 7.636, 6.056], [1.552, 8.604, 6.399], [5.973, 8.752, 10.535], [3.963, 5.52, 9.77], [4.148, 9.952, 6.231], [8.956, 9.405, 13.277], [4.161, 3.988, 10.324], [2.979, 3.093, 6.3], [4.308, 10.372, 13.119], [3.766, 5.393, 8.123], [9.77, 1.144, 8.488], [4.413, 2.364, 6.532], [6.974, 9.951, 10.917], [8.202, 1.289, 8.892], [5.382, 6.26, 9.936], [1.189, 4.68, 7.882], [5.832, 3.13, 6.224], [2.0, 0.439, 11.983], [2.469, 7.542, 7.263], [9.342, 5.638, 5.335], [1.462, 6.792, 11.266], [3.603, 0.646, 11.879], [9.357, 4.074, 5.782], [6.7, 7.83, 8.248], [0.802, 9.751, 7.262], [1.154, 6.665, 9.628], [0.252, 5.694, 8.743], [4.373, 0.968, 5.684], [9.897, 6.681, 7.743], [2.63, 5.498, 5.8], [7.867, 6.84, 10.37], [3.447, 0.871, 8.685], [8.652, 0.167, 14.283], [0.622, 9.951, 9.922], [8.61, 5.081, 12.288], [10.223, 6.874, 11.59], [7.42, 2.819, 6.504], [1.883, 1.278, 8.502], [3.925, 2.233, 12.317], [0.444, 3.66, 5.694], [4.423, 2.023, 8.12], [1.805, 4.212, 6.426], [0.62, 0.262, 8.501], [7.851, 9.373, 12.112], [3.784, 10.035, 7.824], [9.432, 7.019, 6.203], [6.34, 7.835, 6.67], [6.346, 0.875, 11.405], [9.705, 4.994, 9.777], [6.485, 7.4, 9.781], [1.46, 5.952, 12.881], [8.34, 2.939, 5.096], [7.462, 1.465, 7.437], [4.392, 4.532, 13.097], [3.853, 0.565, 10.252], [7.258, 2.239, 11.4], [9.034, 5.892, 10.977], [4.662, 3.605, 11.79], [3.541, 6.37, 6.848], [8.438, 3.956, 7.18], [7.799, 10.373, 9.575], [2.795, 9.296, 5.526], [8.804, 1.754, 13.973], [5.598, 9.187, 6.106], [10.341, 9.75, 12.526], [0.24, 7.899, 5.659], [1.049, 9.73, 11.474], [7.785, 3.129, 21.886], [8.577, 5.846, 17.86], [2.398, 6.602, 19.742], [3.377, 0.003, 18.029], [7.784, 10.13, 21.887], [3.946, 1.375, 22.383], [2.124, 8.652, 16.229], [1.28, 6.624, 23.478], [7.828, 1.377, 23.843], [10.312, 6.626, 22.084], [10.312, 3.126, 22.086], [7.846, 3.133, 19.79], [2.575, 4.875, 23.854], [1.281, 3.124, 23.479], [6.07, 6.871, 18.766], [7.65, 5.778, 15.288], [0.92, 7.099, 18.543], [7.828, 4.877, 23.842], [6.535, 3.124, 23.473], [3.285, 8.395, 20.172], [9.198, 4.875, 22.371], [4.862, 1.24, 18.274], [2.9, 5.422, 14.084], [7.848, 10.301, 19.634], [0.134, 1.375, 23.899], [4.626, 8.351, 16.741], [8.926, 10.494, 18.065], [5.388, 1.374, 23.904], [3.844, 3.142, 18.467], [9.033, 4.858, 20.285], [1.281, 10.124, 23.479], [0.134, 4.876, 23.9], [2.534, 6.628, 21.897], [7.448, 8.361, 16.872], [0.406, 5.297, 17.387], [6.023, 9.786, 18.774], [1.208, 2.315, 15.557], [10.311, 10.124, 22.088], [0.696, 10.11, 19.12], [9.897, 4.558, 15.749], [5.059, 10.125, 22.091], [6.535, 6.624, 23.472], [2.575, 1.378, 23.856], [5.388, 8.374, 23.904], [5.023, 4.89, 18.487], [9.198, 1.375, 22.371], [8.771, 2.98, 17.981], [2.533, 3.129, 21.896], [7.786, 6.628, 21.886], [7.861, 6.41, 19.757], [6.504, 4.672, 19.804], [2.576, 8.377, 23.853], [3.947, 8.374, 22.382], [8.496, 8.328, 20.048], [7.994, 3.958, 16.289], [5.388, 4.874, 23.904], [7.827, 8.376, 23.841], [9.089, 1.453, 20.236], [2.518, 10.326, 19.79], [10.407, 1.539, 18.39], [0.134, 8.373, 23.901], [5.059, 3.124, 22.091], [1.499, 1.902, 19.691], [6.535, 10.123, 23.473], [9.199, 8.374, 22.371], [3.922, 1.274, 20.284], [2.724, 1.157, 15.003], [1.411, 4.723, 19.353], [5.059, 6.624, 22.09], [3.946, 4.874, 22.383], [2.533, 10.131, 21.897], [3.705, 4.879, 20.261], [8.955, 8.046, 14.107], [3.081, 7.198, 16.477], [7.73, 2.586, 14.91], [0.871, 3.202, 17.372], [10.037, 7.168, 16.281], [0.208, 9.075, 17.266], [2.512, 3.353, 19.798], [6.6, 1.612, 19.39], [8.469, 2.037, 12.419], [4.469, 2.41, 14.641], [1.862, 5.864, 16.093], [8.318, 6.949, 16.37], [3.834, 6.957, 14.877], [0.506, 0.742, 16.645], [6.058, 4.104, 17.016], [9.73, 6.05, 13.805], [3.797, 9.854, 15.24], [6.257, 3.404, 11.844], [5.944, 8.341, 17.81], [2.744, 3.672, 15.035], [3.56, 6.316, 18.013], [5.116, 1.092, 16.267]]}, "structure_after_r2SCAN": {"cell_angstrom": [10.5, 10.5, 29.0], "elements": "O O O O O O Si O Si Si Si O O O O O Si Si Si O O O O O O Si Si Si O O O Si O O O O Si O O O O Si O O O O Si Si O O Si Si O O Si O O O O O Si Si Si Si O O O Si O O O Si O O Hf O O Hf O Hf O O O Hf O Hf O O O O Hf O Hf Hf Hf Hf O O O O O O Hf O O O Hf O Hf O O O O Hf O O Hf Hf O O O Hf O O Hf O Hf O O O Hf Hf O O O Hf Hf O O O O Hf O O O Ge O O O Gd Ge O O Gd O Ge O O O Gd Gd O Ge O O O", "tags": "1011100110110100010100100110001000010111100100001000111100111110010101012111221222212211122121112112112221111211222212122112211221112212211122211111111111111111111111", "positions_angstrom": [[7.835, 2.509, 9.879], [5.072, 6.774, 6.393], [3.031, 6.125, 10.891], [10.518, 2.349, 14.019], [1.911, 8.377, 11.558], [7.881, 7.636, 6.056], [1.552, 8.604, 6.399], [6.001, 8.764, 10.568], [4.006, 5.528, 9.741], [4.148, 9.952, 6.231], [8.984, 9.51, 13.304], [4.25, 3.993, 10.258], [2.979, 3.093, 6.3], [4.362, 10.385, 13.014], [3.766, 5.393, 8.123], [9.77, 1.144, 8.488], [4.413, 2.364, 6.532], [6.986, 9.973, 10.947], [8.202, 1.289, 8.892], [5.407, 6.281, 9.945], [1.189, 4.68, 7.882], [5.832, 3.13, 6.224], [2.006, 0.493, 11.979], [2.469, 7.542, 7.263], [9.342, 5.638, 5.335], [1.498, 6.834, 11.199], [3.614, 0.721, 11.866], [9.357, 4.074, 5.782], [6.7, 7.83, 8.248], [0.802, 9.751, 7.262], [1.17, 6.684, 9.585], [0.252, 5.694, 8.743], [4.373, 0.968, 5.684], [9.897, 6.681, 7.743], [2.63, 5.498, 5.8], [7.887, 6.879, 10.358], [3.447, 0.871, 8.685], [8.782, 0.303, 14.282], [0.604, 9.973, 9.936], [8.64, 5.092, 12.246], [10.24, 6.901, 11.525], [7.42, 2.819, 6.504], [1.883, 1.278, 8.502], [3.968, 2.309, 12.298], [0.444, 3.66, 5.694], [4.423, 2.023, 8.12], [1.805, 4.212, 6.426], [0.62, 0.262, 8.501], [7.861, 9.429, 12.171], [3.784, 10.035, 7.824], [9.432, 7.019, 6.203], [6.34, 7.835, 6.67], [6.375, 0.908, 11.413], [9.713, 4.99, 9.768], [6.496, 7.426, 9.782], [1.517, 6.034, 12.801], [8.34, 2.939, 5.096], [7.462, 1.465, 7.437], [4.502, 4.682, 12.954], [3.858, 0.601, 10.245], [7.307, 2.255, 11.384], [9.038, 5.913, 10.934], [4.731, 3.643, 11.73], [3.541, 6.37, 6.848], [8.438, 3.956, 7.18], [7.822, 10.381, 9.609], [2.795, 9.296, 5.526], [8.991, 1.883, 13.894], [5.598, 9.187, 6.106], [10.395, 9.686, 12.564], [0.24, 7.899, 5.659], [1.081, 9.762, 11.471], [8.123, 3.391, 21.645], [8.919, 6.067, 17.621], [2.709, 6.858, 19.519], [3.738, 0.228, 17.824], [8.122, 10.392, 21.646], [4.284, 1.637, 22.142], [2.418, 8.868, 16.137], [1.619, 6.886, 23.237], [8.166, 1.639, 23.602], [10.651, 6.888, 21.843], [10.65, 3.388, 21.845], [8.171, 3.387, 19.59], [2.913, 5.137, 23.613], [1.619, 3.386, 23.238], [6.398, 7.104, 18.58], [7.888, 5.935, 15.161], [1.183, 7.313, 18.377], [8.166, 5.139, 23.6], [6.873, 3.386, 23.232], [3.606, 8.645, 19.951], [9.536, 5.138, 22.13], [5.206, 1.496, 18.11], [3.064, 5.659, 13.915], [8.161, 10.555, 19.428], [0.473, 1.637, 23.658], [5.005, 8.515, 16.497], [9.229, 10.78, 17.876], [5.727, 1.636, 23.663], [4.165, 3.39, 18.288], [9.368, 5.103, 20.064], [1.619, 10.386, 23.238], [0.472, 5.138, 23.659], [2.873, 6.89, 21.656], [7.836, 8.623, 16.784], [0.66, 5.531, 17.216], [6.343, 10.03, 18.591], [1.402, 2.585, 15.386], [10.649, 10.386, 21.846], [1.023, 10.356, 18.925], [10.203, 4.635, 15.567], [5.397, 10.387, 21.85], [6.873, 6.886, 23.231], [2.914, 1.64, 23.614], [5.726, 8.636, 23.663], [5.343, 5.154, 18.307], [9.536, 1.637, 22.13], [9.088, 3.232, 17.808], [2.871, 3.391, 21.655], [8.124, 6.891, 21.645], [8.232, 6.656, 19.47], [6.856, 4.922, 19.566], [2.914, 8.639, 23.612], [4.286, 8.636, 22.14], [8.841, 8.584, 19.81], [8.262, 4.189, 16.173], [5.726, 5.137, 23.663], [8.165, 8.638, 23.6], [9.415, 1.709, 20.031], [2.849, 10.569, 19.562], [10.733, 1.779, 18.21], [0.472, 8.636, 23.66], [5.397, 3.387, 21.85], [1.84, 2.123, 19.496], [6.873, 10.386, 23.232], [9.537, 8.637, 22.13], [4.263, 1.502, 20.072], [3.006, 1.505, 14.945], [1.732, 4.98, 19.163], [5.398, 6.886, 21.848], [4.284, 5.136, 22.142], [2.871, 10.393, 21.656], [4.045, 5.162, 20.042], [8.882, 8.148, 14.186], [3.39, 7.409, 16.274], [7.994, 2.801, 14.818], [1.163, 3.428, 17.231], [10.369, 7.306, 16.029], [0.441, 9.281, 17.108], [2.821, 3.602, 19.579], [6.942, 1.861, 19.188], [8.562, 2.04, 12.344], [4.739, 2.792, 14.619], [2.132, 6.097, 15.955], [8.616, 7.309, 15.952], [4.064, 7.168, 14.646], [0.783, 0.988, 16.467], [6.289, 4.282, 16.825], [9.888, 6.052, 13.683], [4.052, 10.159, 15.196], [6.32, 3.408, 11.889], [6.272, 8.58, 17.625], [2.893, 3.964, 14.893], [3.88, 6.559, 17.822], [5.442, 1.382, 16.151]]}, "run_times": ["melt and quench of 2 cells with the learned potential PET-MAD, 64 runs (166 atoms): 2,104 to 4,694 s each on 4 vCPUs (AMD EPYC, Intel Xeon).", "r²SCAN relaxation in VASP, 128 runs (166 atoms): 551 to 18,823 s each on 16 vCPUs (AMD EPYC, Intel Xeon).", "HSE06 single point in VASP, 4 runs (166 atoms): 1,430 to 2,333 s each on 16 vCPUs (AMD EPYC, Intel Xeon)."]}